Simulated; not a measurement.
{"material": "AlN with Mg on 12.5% of the cation sites and Hf on 12.5% of the cation sites, with the dopants in quasi-random arrangement 4, stress-free", "series": ["AlN with 6 Mg on cation sites and 6 Hf on cation sites, in a cell of 48 formula units, stress-free: the dopants' arrangement changes", "AlN with n Mg on cation sites and n Hf on cation sites, in a cell of 48 formula units, with the dopants in quasi-random arrangement 4, stress-free: the number n changes"], "method": "Plane-wave PAW DFT in our DFT code, with static nuclei, in a neutral periodic cell of 48 formula units, Al36Mg6Hf6N48. Structures were searched with the learned potential PET-MAD, which also proposed the steps, and relaxed on r²SCAN+rVV10's forces at the k-point (¼, ¼, ¼). Values in r²SCAN, PBEsol and LDA are each relaxed again in that functional, on its own lattice, and HSE06's are single points on the r²SCAN+rVV10 structures. Energies, gaps and charges are taken on four k-points that include Γ, after a search for lower electronic states, which also tries spin in the main method, and in the others if the gap is narrow. A gap is between the last filled and the first empty level there, a defect's included. The smooth cutoff is centred at 570 eV, or 510 eV in HSE06. The cell's size and c/a are free, and it keeps its hexagonal or cubic shape. The cations are in one fixed quasi-random arrangement. Coordinations are Hoppe's effective ones, with their weighted bond lengths. The layered structure is the wurtzite's own cell, relaxed with each column's mean buckling held at zero, so it needn't be a minimum. Rock salt and zinc blende have a quasi-random arrangement of their own. Two cells' levels are lined up by the mean electrostatic potential at their N atoms. There is no vibrational, surface or interface energy.", "known_errors": ["The checks against measurements give mean differences, for r²SCAN+rVV10 unless another method is named. Our marks were set beforehand. A value's is in brackets, and changes between compositions or stresses have to be within 50% of their size, with 80% going the right way.", "The lattice constant a, against AlScN and GaScN films: 0.8% off on 13 values (mark 1%); the changes are 31% off; 9 of 9 go the right way. This met our marks.", "The ratio c/a, against AlScN, AlBN, GaScN and ZnMgO films: 0.9% off on 20 values (mark 1.5%); the changes are 33% off; 12 of 12 go the right way. This met our marks.", "The HSE06 gap, against AlScN, AlBN, AlYN and ZnMgO films: 12% off on 13 values (mark 10%); the changes are 39% off; 7 of 8 go the right way. This missed our marks.", "The dopant's share past which rock salt is lower than wurtzite, against where it first appears in films: 33% off on 4 values (mark 25%). This missed our marks. It's 49% against 35 to 40% in AlScN, 37% against 58% in ZnMgO, and 19% against 30% in AlCrN.", "Other dopants weren't checked, nor the effects of vacancies or strain.", "VASP's r²SCAN+rVV10 differs by 1% on 7 energies (of 339 meV per formula unit on average).", "In undoped crystals, on 33 energies (of 350 meV per formula unit on average), the differences from the RPA are 3% for r²SCAN+rVV10, 5% for r²SCAN, 9% for PBEsol, 6% for LDA and 4% for HSE06.", "A doped cell's stress-free phases are searched twice, the second time harder. So a lower form may remain.", "Another quasi-random arrangement of the dopants changed 36 energies between phases by 5% on average, and 27 meV per formula unit at most."], "energy_over_the_wurtzite_phase_meV_per_formula_unit": {"layered hexagonal (held flat)": {"r²SCAN+rVV10": 132.3, "r²SCAN": 142.8, "PBEsol": 100.3, "LDA": 94.3, "HSE06": 131.6, "methods_agree_on_the_sign": "yes"}, "rock salt": {"r²SCAN+rVV10": 172.9, "r²SCAN": 217.0, "PBEsol": 94.8, "LDA": 78.4, "HSE06": 173.5, "methods_agree_on_the_sign": "yes"}, "zinc blende": {"r²SCAN+rVV10": 73.2, "r²SCAN": 72.9, "PBEsol": 67.2, "LDA": 68.8, "HSE06": 78.3, "methods_agree_on_the_sign": "yes"}}, "lowest_of_these": {"r²SCAN+rVV10": "wurtzite", "r²SCAN": "wurtzite", "PBEsol": "wurtzite", "LDA": "wurtzite", "HSE06": "wurtzite"}, "changes": {"from": "AlN with Mg on 12.5% of the cation sites and Hf on 12.5% of the cation sites, stress-free", "the wurtzite phase's own energy, in meV per formula unit": {"r²SCAN+rVV10": -18.8, "r²SCAN": -18.9, "PBEsol": -17.2, "LDA": -17.4, "HSE06": -18.6, "methods_agree_on_the_sign": "yes"}, "the layered hexagonal (held flat) phase's energy over the wurtzite phase's, in meV per formula unit": {"r²SCAN+rVV10": 21.7, "r²SCAN": 22.0, "PBEsol": 19.3, "LDA": 19.7, "HSE06": 21.6, "methods_agree_on_the_sign": "yes"}, "the rock salt phase's energy over the wurtzite phase's, in meV per formula unit": {"r²SCAN+rVV10": 19.2, "r²SCAN": 19.3, "PBEsol": 17.2, "LDA": 17.8, "HSE06": 18.5, "methods_agree_on_the_sign": "yes"}, "the zinc blende phase's energy over the wurtzite phase's, in meV per formula unit": {"r²SCAN+rVV10": 21.0, "r²SCAN": 21.2, "PBEsol": 19.4, "LDA": 19.7, "HSE06": 20.8, "methods_agree_on_the_sign": "yes"}, "the wurtzite phase's gap, in eV": {"r²SCAN+rVV10": 0.48, "r²SCAN": 0.48, "PBEsol": 0.44, "LDA": 0.44, "HSE06": 0.52, "methods_agree_on_the_sign": "yes"}, "the wurtzite phase's last filled and first empty levels, in eV": {"HSE06": [-0.39, 0.14]}}, "phases": {"wurtzite": {"search": "PET-MAD relaxed 51 starts, of which 51 kept this phase, and r²SCAN+rVV10 refined 2.", "r²SCAN+rVV10": {"a_A": 3.197, "c_A": 5.035, "c_over_a": 1.575, "mean_u": 0.3859, "least_and_most_buckling_of_a_column_A": [0.43, 0.65], "volume_per_cation_site_A3": 22.28, "by_element": {"Al": {"coordination": 4.0, "bond_A": 1.899, "bader_charge_e": 2.5}, "Mg": {"coordination": 4.0, "bond_A": 2.056, "bader_charge_e": 1.7}, "Hf": {"coordination": 4.0, "bond_A": 2.038, "bader_charge_e": 2.32}, "N": {"coordination": 3.9, "bond_A": 1.926, "bader_charge_e": -2.37}}}, "r²SCAN": {"a_A": 3.201, "c_A": 5.045}, "PBEsol": {"a_A": 3.205, "c_A": 5.039}, "LDA": {"a_A": 3.18, "c_A": 4.995}, "gap_eV": {"r²SCAN+rVV10": 2.97, "r²SCAN": 2.99, "PBEsol": 2.55, "LDA": 2.51, "HSE06": 3.81}}, "layered hexagonal (held flat)": {"r²SCAN+rVV10": {"a_A": 3.382, "c_A": 4.245, "c_over_a": 1.255, "mean_u": 0.5, "least_and_most_buckling_of_a_column_A": [0.0, 0.0], "volume_per_cation_site_A3": 21.02, "by_element": {"Al": {"coordination": 4.5, "bond_A": 1.959, "bader_charge_e": 2.52}, "Mg": {"coordination": 4.8, "bond_A": 2.091, "bader_charge_e": 1.71}, "Hf": {"coordination": 4.8, "bond_A": 2.08, "bader_charge_e": 2.34}, "N": {"coordination": 4.5, "bond_A": 1.987, "bader_charge_e": -2.4}}}, "r²SCAN": {"a_A": 3.386, "c_A": 4.251}, "PBEsol": {"a_A": 3.392, "c_A": 4.243}, "LDA": {"a_A": 3.366, "c_A": 4.203}, "gap_eV": {"r²SCAN+rVV10": 1.63, "r²SCAN": 1.66, "PBEsol": 1.3, "LDA": 1.24, "HSE06": 2.39}, "last_filled_and_first_empty_levels'_shifts_from_the_wurtzite_phase_eV": {"HSE06": [0.8, -0.62]}}, "rock salt": {"search": "PET-MAD relaxed 51 starts, of which 51 kept this phase, and r²SCAN+rVV10 refined 2.", "r²SCAN+rVV10": {"a_A": 4.157, "volume_per_cation_site_A3": 17.96, "by_element": {"Hf": {"coordination": 5.9, "bond_A": 2.137, "bader_charge_e": 2.4}, "Al": {"coordination": 5.8, "bond_A": 2.048, "bader_charge_e": 2.53}, "Mg": {"coordination": 5.9, "bond_A": 2.143, "bader_charge_e": 1.71}, "N": {"coordination": 5.8, "bond_A": 2.068, "bader_charge_e": -2.41}}}, "r²SCAN": {"a_A": 4.163}, "PBEsol": {"a_A": 4.164}, "LDA": {"a_A": 4.129}, "gap_eV": {"r²SCAN+rVV10": 2.74, "r²SCAN": 2.77, "PBEsol": 2.22, "LDA": 2.17, "HSE06": 3.47}, "last_filled_and_first_empty_levels'_shifts_from_the_wurtzite_phase_eV": {"HSE06": [0.4, 0.06]}}, "zinc blende": {"search": "PET-MAD relaxed 51 starts, of which 51 kept this phase, and r²SCAN+rVV10 refined 2.", "r²SCAN+rVV10": {"a_A": 4.476, "volume_per_cation_site_A3": 22.43, "by_element": {"Hf": {"coordination": 4.0, "bond_A": 2.032, "bader_charge_e": 2.29}, "Al": {"coordination": 4.0, "bond_A": 1.902, "bader_charge_e": 2.49}, "Mg": {"coordination": 4.0, "bond_A": 2.057, "bader_charge_e": 1.69}, "N": {"coordination": 3.9, "bond_A": 1.928, "bader_charge_e": -2.36}}}, "r²SCAN": {"a_A": 4.483}, "PBEsol": {"a_A": 4.485}, "LDA": {"a_A": 4.449}, "gap_eV": {"r²SCAN+rVV10": 2.92, "r²SCAN": 2.95, "PBEsol": 2.41, "LDA": 2.43, "HSE06": 3.62}, "last_filled_and_first_empty_levels'_shifts_from_the_wurtzite_phase_eV": {"HSE06": [-0.08, -0.27]}}}, "r²SCAN+rVV10_structure_of_the_wurtzite_phase": {"cell_A": [[9.591, 0.0, 0.0], [0.0, 11.075, 0.0], [0.0, 0.0, 10.069]], "fractional_positions": {"Al": "0.0003 0.0024 0.9966; 0.1610 0.2516 0.0020; 0.0074 0.1684 0.2522; 0.1649 0.4187 0.2562; 0.0056 0.0004 0.5038; 0.0062 0.1682 0.7522; 0.1621 0.4159 0.7462; 0.9969 0.4981 0.9996; 0.1599 0.7499 0.0014; 0.0053 0.6605 0.2504; 0.1700 0.9154 0.2545; 0.0032 0.5008 0.4994; 0.1656 0.7484 0.4983; 0.0033 0.6647 0.7489; 0.1618 0.9133 0.7459; 0.3259 0.1677 0.2584; 0.4950 0.4188 0.2607; 0.3284 0.9993 0.5061; 0.4857 0.2559 0.5005; 0.3231 0.1710 0.7487; 0.4985 0.4260 0.7448; 0.5060 0.7492 0.9995; 0.3333 0.6681 0.2531; 0.3276 0.5028 0.5011; 0.4999 0.7447 0.5036; 0.3300 0.6716 0.7444; 0.4978 0.9084 0.7494; 0.6728 0.9965 0.0001; 0.8464 0.2544 0.9995; 0.8403 0.4194 0.2533; 0.8454 0.2557 0.4998; 0.8371 0.4240 0.7509; 0.8358 0.7422 0.9934; 0.8356 0.7412 0.5058; 0.6673 0.6642 0.7502; 0.8415 0.9095 0.7575", "Mg": "0.1637 0.2526 0.4967; 0.4925 0.2566 0.0002; 0.4894 0.9070 0.2512; 0.6714 0.4983 0.0005; 0.6628 0.6574 0.2491; 0.6686 0.5001 0.4929", "Hf": "0.3295 0.9982 0.9936; 0.3305 0.5071 0.9945; 0.6667 0.1808 0.2428; 0.6666 0.9945 0.4964; 0.6676 0.1726 0.7530; 0.8438 0.9073 0.2404", "N": "0.0146 0.0051 0.1857; 0.1665 0.2535 0.1951; 0.9874 0.1555 0.4370; 0.1661 0.4295 0.4404; 0.9985 0.0008 0.6940; 0.1632 0.2518 0.6996; 0.0015 0.1637 0.9417; 0.1563 0.4125 0.9384; 0.0042 0.5000 0.1889; 0.1657 0.7512 0.1930; 0.0008 0.6667 0.4408; 0.1661 0.9158 0.4448; 0.0014 0.5030 0.6897; 0.1642 0.7515 0.6875; 0.0033 0.6625 0.9383; 0.1509 0.9100 0.9350; 0.3206 0.0069 0.1936; 0.4818 0.2549 0.2025; 0.3399 0.1568 0.4446; 0.4823 0.4142 0.4470; 0.3315 0.9989 0.7018; 0.4877 0.2551 0.6922; 0.3184 0.1701 0.9361; 0.4945 0.4219 0.9288; 0.3298 0.5014 0.1990; 0.4870 0.7403 0.1804; 0.3323 0.6689 0.4438; 0.4877 0.9117 0.4574; 0.3272 0.5051 0.6955; 0.4983 0.7476 0.6936; 0.3296 0.6862 0.9328; 0.5139 0.9162 0.9383; 0.6673 0.0011 0.1936; 0.8529 0.2553 0.1869; 0.6653 0.1779 0.4535; 0.8516 0.4113 0.4392; 0.6704 0.9907 0.7006; 0.8449 0.2549 0.6901; 0.6795 0.1632 0.9561; 0.8472 0.4100 0.9360; 0.6665 0.4763 0.2069; 0.8480 0.7373 0.1794; 0.6680 0.6826 0.4516; 0.8485 0.9077 0.4451; 0.6693 0.4991 0.7017; 0.8385 0.7493 0.6964; 0.6689 0.6776 0.9369; 0.8377 0.9152 0.9497"}}, "run_times": ["one phase's search with PET-MAD, and its r²SCAN+rVV10 relaxations in our DFT code, 6 runs (96 atoms): 115 to 352 s each on 8 vCPUs (AMD EPYC, AMD EPYC 9755, Intel Xeon).", "one route's r²SCAN+rVV10 relaxations and elastic bands in our DFT code, with starts and steps from PET-MAD (96 atoms): 803 s on 8 vCPUs (AMD EPYC 9755).", "r²SCAN+rVV10 single points in our DFT code, with a search for lower electronic states and Bader charges (96 atoms): 924 s on 8 vCPUs (AMD EPYC 9755).", "the phases, bands and saddle relaxed again in r²SCAN, in our DFT code, with steps from PET-MAD (96 atoms): 592 s on 8 vCPUs (AMD EPYC 9755).", "r²SCAN single points in our DFT code, with a search for lower electronic states (96 atoms): 375 s on 8 vCPUs (AMD EPYC 9755).", "the phases, bands and saddle relaxed again in PBEsol, in our DFT code, with steps from PET-MAD (96 atoms): 359 s on 8 vCPUs (AMD EPYC 9755).", "PBEsol single points in our DFT code, with a search for lower electronic states (96 atoms): 91 s on 8 vCPUs (AMD EPYC 9755).", "the phases, bands and saddle relaxed again in LDA, in our DFT code, with steps from PET-MAD (96 atoms): 320 s on 8 vCPUs (AMD EPYC 9755).", "LDA single points in our DFT code, with a search for lower electronic states (96 atoms): 65 s on 8 vCPUs (AMD EPYC 9755).", "HSE06 single points in our DFT code, with a search for lower electronic states (96 atoms): 38 s on one H100."]}